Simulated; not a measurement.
{"formula": "Y2Zr24O51", "space_group": "Pmm2", "property": "relaxed structure and formation energy", "method": {"name": "r²SCAN", "program": "dft", "known_error": "On oxides and halides in our tests, it missed measured formation enthalpies by 0.07 eV per atom and volumes by 1% on average. Its competing phases and elements may have used any of our builds. Put on one zero, their energies agreed within 0.13 meV per atom in nine of ten, but about one magnetic run in fifty ended in another state."}, "notes": ["A learned potential took the relaxation's first steps, and DFT finished it. No distortion of lower symmetry was looked for, except any that an order of spins or orbitals brings, so the crystal may be unstable against one.", "The hull is built from a list of measured and predicted phases of these elements, in the same method. Most of those were relaxed by a learned potential and then loosely by DFT, which in a few left the potential's cell as it was.", "In our tests the cohesive energies of 22 transition metals missed by 0.4 eV per atom on average, and a compound carries its elements' errors in proportion.", "A label such as Y1 counts that element's sites, in the structure's order.", "The formation energy is relative to hcp Y (ferromagnetic in r²SCAN, unlike the real metal; the moments lower that metal by about 40 meV per Y atom), ω-Zr (lower in r²SCAN than its usual form) and O₂ molecules.", "Our list of phases has no other structure of this formula, so none was compared.", "The relaxed crystal is itself among the listed phases, one from the Materials Project.", "The gap in r²SCAN is typically 20 to 30% too narrow, by our tests."], "caution": "Some of these results are doubtful; see the notes after them.", "values": {"formation_energy_eV_per_atom": -3.703, "energy_above_hull_meV_per_atom": 55, "cohesive_energy_eV_per_atom": 7.46, "band_gap_eV": 3.07, "density_g_per_cm3": 5.96, "volume_Å3_per_atom": 11.51, "magnetic_order": "none", "dimensions_of_bonding": 3, "is_polar": true, "nearest_neighbours_Å": {"Y–O": 2.07, "Zr–O": 2.07}, "neighbours": {"Y1": "6 O (2 at 2.16, 2 at 2.19 and 2 at 2.41 Å)", "Y2": "6 O (2 at 2.07, 2 at 2.34 and 2 at 2.36 Å, the nearest two 122° apart)", "Zr1, Zr2, Zr3, Zr4, Zr5, Zr6, Zr7, Zr8, Zr9, Zr10, Zr11, Zr13, Zr14, Zr15, Zr16, Zr17, Zr18, Zr19, Zr20, Zr21 and Zr22": "8 O (4 at 2.07 to 2.09 and 4 at 2.36 to 2.41 Å) [distorted ZrO₈ cube]", "Zr12, Zr23 and Zr24": "8 O at 2.10 to 2.36 Å [ZrO₈ cube]", "O1": "4 Y (2 at 2.36 and 2 at 2.41 Å)", "O2, O26 and O51": "2 Zr at 2.09 to 2.22 Å and 2 Y at 2.16 to 2.34 Å", "O3, O4, O5, O6, O7, O8, O9, O10, O11, O12, O13, O14, O15, O16, O17, O18, O19, O20, O21, O22, O23, O28, O29, O30, O31, O32, O33, O34, O35, O36, O37, O38, O39, O40, O41, O42, O43, O44, O45, O46, O47 and O48": "4 Zr (2 at 2.07 to 2.10 and 2 at 2.36 to 2.41 Å, the nearest two 118 to 121° apart)", "O24, O25, O49 and O50": "4 Zr at 2.12 to 2.32 Å", "O27": "2 Y at 2.07 Å (122° apart) and 2 Zr at 2.37 Å"}, "shortest_distances_of_other_pairs_Å": {"Y–Zr": 3.56, "Y–Y": 3.6, "Zr–Zr": 3.6}, "lowest_mixture_of_other_formulas": [{"formula": "ZrO2", "space_group": "P2_1/c", "share_of_atoms": 0.779, "formation_energy_eV_per_atom": -3.742, "structure_is_from": "the Materials Project"}, {"formula": "Y2Zr4O11", "space_group": "Cm", "share_of_atoms": 0.221, "formation_energy_eV_per_atom": -3.811, "structure_is_from": "our own calculations"}], "energy_above_that_mixture_meV_per_atom": 55}, "structure": {"cell": {"a": 3.601, "b": 3.617, "c": 68.058}, "sites": [["Y", "1a", 0, 0, -0.0007], ["Y", "1d", 0.5, 0.5, 0.0451], ["Zr", "1a", 0, 0, 0.0825], ["Zr", "1a", 0, 0, 0.1591], ["Zr", "1a", 0, 0, 0.2358], ["Zr", "1a", 0, 0, 0.3125], ["Zr", "1a", 0, 0, 0.3893], ["Zr", "1a", 0, 0, 0.466], ["Zr", "1a", 0, 0, 0.5428], ["Zr", "1a", 0, 0, 0.6195], ["Zr", "1a", 0, 0, 0.6962], ["Zr", "1a", 0, 0, 0.7729], ["Zr", "1a", 0, 0, 0.8494], ["Zr", "1a", 0, 0, 0.9253], ["Zr", "1d", 0.5, 0.5, 0.1208], ["Zr", "1d", 0.5, 0.5, 0.1975], ["Zr", "1d", 0.5, 0.5, 0.2742], ["Zr", "1d", 0.5, 0.5, 0.351], ["Zr", "1d", 0.5, 0.5, 0.4277], ["Zr", "1d", 0.5, 0.5, 0.5045], ["Zr", "1d", 0.5, 0.5, 0.5812], ["Zr", "1d", 0.5, 0.5, 0.6579], ["Zr", "1d", 0.5, 0.5, 0.7347], ["Zr", "1d", 0.5, 0.5, 0.8113], ["Zr", "1d", 0.5, 0.5, 0.8875], ["Zr", "1d", 0.5, 0.5, 0.9628], ["O", "1b", 0, 0.5, 0.0228], ["O", "1b", 0, 0.5, 0.0672], ["O", "1b", 0, 0.5, 0.1056], ["O", "1b", 0, 0.5, 0.144], ["O", "1b", 0, 0.5, 0.1824], ["O", "1b", 0, 0.5, 0.2208], ["O", "1b", 0, 0.5, 0.2591], ["O", "1b", 0, 0.5, 0.2975], ["O", "1b", 0, 0.5, 0.3359], ["O", "1b", 0, 0.5, 0.3743], ["O", "1b", 0, 0.5, 0.4126], ["O", "1b", 0, 0.5, 0.451], ["O", "1b", 0, 0.5, 0.4894], ["O", "1b", 0, 0.5, 0.5278], ["O", "1b", 0, 0.5, 0.5661], ["O", "1b", 0, 0.5, 0.6045], ["O", "1b", 0, 0.5, 0.6429], ["O", "1b", 0, 0.5, 0.6812], ["O", "1b", 0, 0.5, 0.7195], ["O", "1b", 0, 0.5, 0.7579], ["O", "1b", 0, 0.5, 0.7961], ["O", "1b", 0, 0.5, 0.8341], ["O", "1b", 0, 0.5, 0.8718], ["O", "1b", 0, 0.5, 0.9089], ["O", "1b", 0, 0.5, 0.9453], ["O", "1b", 0, 0.5, 0.9813], ["O", "1c", 0.5, 0, 0.06], ["O", "1c", 0.5, 0, 0.0978], ["O", "1c", 0.5, 0, 0.136], ["O", "1c", 0.5, 0, 0.1743], ["O", "1c", 0.5, 0, 0.2126], ["O", "1c", 0.5, 0, 0.251], ["O", "1c", 0.5, 0, 0.2893], ["O", "1c", 0.5, 0, 0.3277], ["O", "1c", 0.5, 0, 0.3661], ["O", "1c", 0.5, 0, 0.4044], ["O", "1c", 0.5, 0, 0.4428], ["O", "1c", 0.5, 0, 0.4812], ["O", "1c", 0.5, 0, 0.5195], ["O", "1c", 0.5, 0, 0.5579], ["O", "1c", 0.5, 0, 0.5963], ["O", "1c", 0.5, 0, 0.6347], ["O", "1c", 0.5, 0, 0.673], ["O", "1c", 0.5, 0, 0.7114], ["O", "1c", 0.5, 0, 0.7498], ["O", "1c", 0.5, 0, 0.7882], ["O", "1c", 0.5, 0, 0.8266], ["O", "1c", 0.5, 0, 0.8652], ["O", "1c", 0.5, 0, 0.9038], ["O", "1c", 0.5, 0, 0.9428], ["O", "1c", 0.5, 0, 0.9817]], "relaxed_in": "r²SCAN", "before_relaxation": {"source": "a calculated one from the Materials Project", "space_group": "Pmm2", "cell": {"a": 3.645, "b": 3.659, "c": 69.046}, "sites": [["Y", "1a", 0, 0, 0], ["Y", "1d", 0.5, 0.5, 0.045], ["Zr", "1a", 0, 0, 0.0821], ["Zr", "1a", 0, 0, 0.1585], ["Zr", "1a", 0, 0, 0.2352], ["Zr", "1a", 0, 0, 0.312], ["Zr", "1a", 0, 0, 0.3889], ["Zr", "1a", 0, 0, 0.4658], ["Zr", "1a", 0, 0, 0.5428], ["Zr", "1a", 0, 0, 0.6198], ["Zr", "1a", 0, 0, 0.6969], ["Zr", "1a", 0, 0, 0.774], ["Zr", "1a", 0, 0, 0.8507], ["Zr", "1a", 0, 0, 0.9263], ["Zr", "1d", 0.5, 0.5, 0.1203], ["Zr", "1d", 0.5, 0.5, 0.1969], ["Zr", "1d", 0.5, 0.5, 0.2736], ["Zr", "1d", 0.5, 0.5, 0.3505], ["Zr", "1d", 0.5, 0.5, 0.4274], ["Zr", "1d", 0.5, 0.5, 0.5043], ["Zr", "1d", 0.5, 0.5, 0.5813], ["Zr", "1d", 0.5, 0.5, 0.6584], ["Zr", "1d", 0.5, 0.5, 0.7355], ["Zr", "1d", 0.5, 0.5, 0.8125], ["Zr", "1d", 0.5, 0.5, 0.8887], ["Zr", "1d", 0.5, 0.5, 0.9636], ["O", "1b", 0, 0.5, 0.023], ["O", "1b", 0, 0.5, 0.067], ["O", "1b", 0, 0.5, 0.1053], ["O", "1b", 0, 0.5, 0.1437], ["O", "1b", 0, 0.5, 0.182], ["O", "1b", 0, 0.5, 0.2204], ["O", "1b", 0, 0.5, 0.2588], ["O", "1b", 0, 0.5, 0.2972], ["O", "1b", 0, 0.5, 0.3356], ["O", "1b", 0, 0.5, 0.3741], ["O", "1b", 0, 0.5, 0.4125], ["O", "1b", 0, 0.5, 0.451], ["O", "1b", 0, 0.5, 0.4895], ["O", "1b", 0, 0.5, 0.528], ["O", "1b", 0, 0.5, 0.5665], ["O", "1b", 0, 0.5, 0.605], ["O", "1b", 0, 0.5, 0.6436], ["O", "1b", 0, 0.5, 0.6822], ["O", "1b", 0, 0.5, 0.7207], ["O", "1b", 0, 0.5, 0.7592], ["O", "1b", 0, 0.5, 0.7975], ["O", "1b", 0, 0.5, 0.8355], ["O", "1b", 0, 0.5, 0.8728], ["O", "1b", 0, 0.5, 0.9095], ["O", "1b", 0, 0.5, 0.9455], ["O", "1b", 0, 0.5, 0.9814], ["O", "1c", 0.5, 0, 0.0596], ["O", "1c", 0.5, 0, 0.0973], ["O", "1c", 0.5, 0, 0.1354], ["O", "1c", 0.5, 0, 0.1736], ["O", "1c", 0.5, 0, 0.2118], ["O", "1c", 0.5, 0, 0.2502], ["O", "1c", 0.5, 0, 0.2885], ["O", "1c", 0.5, 0, 0.3269], ["O", "1c", 0.5, 0, 0.3653], ["O", "1c", 0.5, 0, 0.4037], ["O", "1c", 0.5, 0, 0.4422], ["O", "1c", 0.5, 0, 0.4807], ["O", "1c", 0.5, 0, 0.5191], ["O", "1c", 0.5, 0, 0.5576], ["O", "1c", 0.5, 0, 0.5961], ["O", "1c", 0.5, 0, 0.6347], ["O", "1c", 0.5, 0, 0.6733], ["O", "1c", 0.5, 0, 0.7119], ["O", "1c", 0.5, 0, 0.7505], ["O", "1c", 0.5, 0, 0.7891], ["O", "1c", 0.5, 0, 0.8278], ["O", "1c", 0.5, 0, 0.8665], ["O", "1c", 0.5, 0, 0.9053], ["O", "1c", 0.5, 0, 0.9444], ["O", "1c", 0.5, 0, 0.9832]]}}, "notes_on_the_results": {"notes": ["Through its 6 O, each Y shares edges with 2 Y and 4 Zr, and corners with 6 Y (Y–O–Y 113 to 122°). Through its 8 O, each Zr shares edges with 0 to 4 Y and 8 to 12 Zr.", "No moments survive from a start with parallel spins.", "Whether the band gap is direct is left open, since the calculated cell is nearly 13 copies of a smaller one, whose bands it folds together."]}, "run_times": {"relaxation_and_ground_state": ["The learned potential PET-MAD, first guess at the structure, which DFT may not use (77 atoms): 30 s on 4 vCPUs (AMD EPYC).", "r²SCAN single point, 2 runs (77 atoms): 57 s (90 k-points) and 4.3 min (40 k-points, spin-polarised) on 16 vCPUs.", "r²SCAN relaxation (77 atoms, 40 k-points, 6 steps): 5 s on one H100 GPU.", "r²SCAN single point with band energies, 2 runs (77 atoms, 40 k-points): 79 s (bands at 20 k-points) and 91 s (bands at 51 k-points) on 16 vCPUs (AMD EPYC).", "Together these used 2.2 vCPU-hours and 5 s of an H100."]}}